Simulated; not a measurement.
{"series": "Ions by the loss of Cl from AsHₙCl, in the gas", "what_changes": "the number of H ligands, n", "about": "These values are gathered from the members' own records, and the series may have further members that aren't given here. A pair of members is compared in the methods that have both. The methods disagree on it if two put it in opposite orders, each by more than any stated margin, and it's otherwise too close to tell if one is within that margin. Signs are counted likewise. A percentage is null where the mean size is within the margin. Agreement between methods doesn't show that they're right.", "quantities": [{"quantity": "the threshold at 0 K of dissociative attachment, with the electron on what is lost, in eV", "methods_and_checks": ["A threshold is the least energy that an electron has to bring for the parts at rest, with no barrier or resonance calculated, and a negative one means that the step gives out energy. Single points in PySCF, in a triple-zeta basis with diffuse functions (quadruple zeta for CCSD(T)), on ωB97X-D3(BJ) structures, with a shared spin–orbit shift and, unless the value is vertical, zero-point energy. A member may never have been made. Each ion has the lowest form that any start reached. Other isomers weren't searched for, and may lie lower. Thresholds of attachment aren't checked against measurements."], "members": [{"member": "e⁻ + AsCl → As + Cl⁻", "ωB97M-V": -0.41, "PBE0-D3(BJ)": -0.29, "r²SCAN-D4": -0.28, "B2GP-PLYP-D3(BJ)": -0.43, "CCSD(T)": -0.55}, {"member": "e⁻ + AsH2Cl → AsH2 + Cl⁻", "ωB97M-V": -0.45, "PBE0-D3(BJ)": -0.38, "r²SCAN-D4": -0.46, "B2GP-PLYP-D3(BJ)": -0.44, "CCSD(T)": -0.45}], "agreement": {"margin": 0.05, "all methods": {"on_each_member's_sign": {"agree": 2, "disagree": 0}, "on_each_pair's_order": {"agree": 0, "disagree": 1}}, "PBE0-D3(BJ) against ωB97M-V": {"on_each_member's_sign": {"agree": 2, "disagree": 0}, "on_each_pair's_order": {"agree": 0, "disagree": 0, "too_close_to_tell": 1}, "mean_difference": 0.095, "mean_absolute_difference_as_percent_of_the_mean_size": 22.1, "mean_absolute_difference_in_changes_between_members_as_percent_of_their_mean_size": null}, "r²SCAN-D4 against ωB97M-V": {"on_each_member's_sign": {"agree": 2, "disagree": 0}, "on_each_pair's_order": {"agree": 0, "disagree": 0, "too_close_to_tell": 1}, "mean_difference": 0.06, "mean_absolute_difference_as_percent_of_the_mean_size": 16.3, "mean_absolute_difference_in_changes_between_members_as_percent_of_their_mean_size": null}, "B2GP-PLYP-D3(BJ) against ωB97M-V": {"on_each_member's_sign": {"agree": 2, "disagree": 0}, "on_each_pair's_order": {"agree": 0, "disagree": 0, "too_close_to_tell": 1}, "mean_difference": -0.005, "mean_absolute_difference_as_percent_of_the_mean_size": 3.5, "mean_absolute_difference_in_changes_between_members_as_percent_of_their_mean_size": null}, "CCSD(T) against ωB97M-V": {"on_each_member's_sign": {"agree": 2, "disagree": 0}, "on_each_pair's_order": {"agree": 0, "disagree": 0, "too_close_to_tell": 1}, "mean_difference": -0.07, "mean_absolute_difference_as_percent_of_the_mean_size": 16.3, "mean_absolute_difference_in_changes_between_members_as_percent_of_their_mean_size": null}}}, {"quantity": "the threshold at 0 K of dissociative ionisation, in eV", "methods_and_checks": ["A threshold is the least energy that an electron has to bring for the parts at rest, with no barrier or resonance calculated, and a negative one means that the step gives out energy. Single points in PySCF, in a triple-zeta basis with diffuse functions (quadruple zeta for CCSD(T)), on ωB97X-D3(BJ) structures, with a shared spin–orbit shift and, unless the value is vertical, zero-point energy. A member may never have been made. Each ion has the lowest form that any start reached. Other isomers weren't searched for, and may lie lower. The check that follows covers only the members that are marked as within it. On 16 measured thresholds of dissociative ionisation (of halomethanes, three hydrides and three carbonyls), ωB97M-V is off by a mean of 0.25 eV (2.1%), which passes the limit of 3% that was set beforehand, as do its trends."], "members": [{"member": "e⁻ + AsCl → As⁺ + Cl + 2 e⁻", "note": "One determinant may give only part of the spin–orbit lowering of the free As⁺, so thresholds that produce it may be too high.", "ωB97M-V": 12.79, "PBE0-D3(BJ)": 13.05, "r²SCAN-D4": 13.26, "B2GP-PLYP-D3(BJ)": 12.76, "CCSD(T)": 12.77}, {"member": "e⁻ + AsH2Cl → AsH2⁺ + Cl + 2 e⁻", "ωB97M-V": 12.44, "PBE0-D3(BJ)": 12.63, "r²SCAN-D4": 12.78, "B2GP-PLYP-D3(BJ)": 12.41, "CCSD(T)": 12.42}], "agreement": {"margin": 0.05, "all methods": {"on_each_member's_sign": {"agree": 2, "disagree": 0}, "on_each_pair's_order": {"agree": 1, "disagree": 0}}, "PBE0-D3(BJ) against ωB97M-V": {"on_each_member's_sign": {"agree": 2, "disagree": 0}, "on_each_pair's_order": {"agree": 1, "disagree": 0}, "mean_difference": 0.225, "mean_absolute_difference_as_percent_of_the_mean_size": 1.8, "mean_absolute_difference_in_changes_between_members_as_percent_of_their_mean_size": 20.0}, "r²SCAN-D4 against ωB97M-V": {"on_each_member's_sign": {"agree": 2, "disagree": 0}, "on_each_pair's_order": {"agree": 1, "disagree": 0}, "mean_difference": 0.405, "mean_absolute_difference_as_percent_of_the_mean_size": 3.2, "mean_absolute_difference_in_changes_between_members_as_percent_of_their_mean_size": 37.1}, "B2GP-PLYP-D3(BJ) against ωB97M-V": {"on_each_member's_sign": {"agree": 2, "disagree": 0}, "on_each_pair's_order": {"agree": 1, "disagree": 0}, "mean_difference": -0.03, "mean_absolute_difference_as_percent_of_the_mean_size": 0.2, "mean_absolute_difference_in_changes_between_members_as_percent_of_their_mean_size": 0.0}, "CCSD(T) against ωB97M-V": {"on_each_member's_sign": {"agree": 2, "disagree": 0}, "on_each_pair's_order": {"agree": 1, "disagree": 0}, "mean_difference": -0.02, "mean_absolute_difference_as_percent_of_the_mean_size": 0.2, "mean_absolute_difference_in_changes_between_members_as_percent_of_their_mean_size": 0.0}}}, {"quantity": "the threshold at 0 K of dissociative attachment, with the electron on what remains, in eV", "methods_and_checks": ["A threshold is the least energy that an electron has to bring for the parts at rest, with no barrier or resonance calculated, and a negative one means that the step gives out energy. Single points in PySCF, in a triple-zeta basis with diffuse functions (quadruple zeta for CCSD(T)), on ωB97X-D3(BJ) structures, with a shared spin–orbit shift and, unless the value is vertical, zero-point energy. A member may never have been made. Each ion has the lowest form that any start reached. Other isomers weren't searched for, and may lie lower. Thresholds of attachment aren't checked against measurements."], "members": [{"member": "e⁻ + AsCl → As⁻ + Cl", "ωB97M-V": 2.38, "PBE0-D3(BJ)": 2.44, "r²SCAN-D4": 2.44, "B2GP-PLYP-D3(BJ)": 2.37, "CCSD(T)": 2.26}, {"member": "e⁻ + AsH2Cl → AsH2⁻ + Cl", "ωB97M-V": 1.94, "PBE0-D3(BJ)": 1.98, "r²SCAN-D4": 1.95, "B2GP-PLYP-D3(BJ)": 1.94, "CCSD(T)": 1.85}], "agreement": {"margin": 0.05, "all methods": {"on_each_member's_sign": {"agree": 2, "disagree": 0}, "on_each_pair's_order": {"agree": 1, "disagree": 0}}, "PBE0-D3(BJ) against ωB97M-V": {"on_each_member's_sign": {"agree": 2, "disagree": 0}, "on_each_pair's_order": {"agree": 1, "disagree": 0}, "mean_difference": 0.05, "mean_absolute_difference_as_percent_of_the_mean_size": 2.3, "mean_absolute_difference_in_changes_between_members_as_percent_of_their_mean_size": 4.5}, "r²SCAN-D4 against ωB97M-V": {"on_each_member's_sign": {"agree": 2, "disagree": 0}, "on_each_pair's_order": {"agree": 1, "disagree": 0}, "mean_difference": 0.035, "mean_absolute_difference_as_percent_of_the_mean_size": 1.6, "mean_absolute_difference_in_changes_between_members_as_percent_of_their_mean_size": 11.4}, "B2GP-PLYP-D3(BJ) against ωB97M-V": {"on_each_member's_sign": {"agree": 2, "disagree": 0}, "on_each_pair's_order": {"agree": 1, "disagree": 0}, "mean_difference": -0.005, "mean_absolute_difference_as_percent_of_the_mean_size": 0.2, "mean_absolute_difference_in_changes_between_members_as_percent_of_their_mean_size": 2.3}, "CCSD(T) against ωB97M-V": {"on_each_member's_sign": {"agree": 2, "disagree": 0}, "on_each_pair's_order": {"agree": 1, "disagree": 0}, "mean_difference": -0.105, "mean_absolute_difference_as_percent_of_the_mean_size": 4.9, "mean_absolute_difference_in_changes_between_members_as_percent_of_their_mean_size": 6.8}}}]}